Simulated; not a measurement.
{"formula": "C24H16N8O12", "space_group": "P-1", "property": "electric field gradients and quadrupole couplings", "method": {"name": "r²SCAN+rVV10", "program": "dft", "known_error": "In our tests on 74 crystals, 83 quadrupole couplings of various elements lay typically 10% from the measured ones, and within 25% four times in five, though small ones can be far off."}, "notes": ["The gradients are for atoms at rest. Vzz is the tensor's principal value of largest size. A coupling is the size of eQVzz/h, for the isotope's tabulated quadrupole moment Q (Stone, IAEA, INDC(NDS)-0833, 2021). A site's number counts its element's sites in the structure's order.", "Our tests had no ²H, and no ¹⁴N in a molecule. Where water or a CH₃, NH₃ or NH₄ group turns, a measured coupling is an average, and can be far smaller."], "caution": "Some of these results are doubtful; see the notes after them.", "structure": {"cell": {"a": 4.567, "b": 9.459, "c": 14.615, "alpha": 106.88, "beta": 94.2, "gamma": 94.55}, "sites": [["C", "2i", 0.0066, 0.2375, 0.1726], ["C", "2i", 0.0539, 0.6692, 0.957], ["C", "2i", 0.071, 0.7123, 0.4491], ["C", "2i", 0.0823, 0.7741, 0.2761], ["C", "2i", 0.0871, 0.1515, 0.654], ["C", "2i", 0.0978, 0.18, 0.5665], ["C", "2i", 0.1415, 0.2391, 0.9939], ["C", "2i", 0.1975, 0.1394, 0.128], ["C", "2i", 0.2383, 0.6323, 0.3808], ["C", "2i", 0.2433, 0.6645, 0.2936], ["C", "2i", 0.2656, 0.141, 0.0367], ["C", "2i", 0.4287, 0.584, 0.2184], ["H", "2i", 0.0501, 0.7553, 0.7556], ["H", "2i", 0.0915, 0.8004, 0.2091], ["H", "2i", 0.1659, 0.5943, 0.9878], ["H", "2i", 0.2034, 0.2438, 0.9247], ["H", "2i", 0.2322, 0.1216, 0.5129], ["H", "2i", 0.2965, 0.0664, 0.1633], ["H", "2i", 0.3038, 0.5786, 0.8126], ["H", "2i", 0.3639, 0.5471, 0.3948], ["O", "2i", 0.1013, 0.2549, 0.4027], ["O", "2i", 0.245, 0.6008, 0.5603], ["O", "2i", 0.2645, 0.0188, 0.7519], ["O", "2i", 0.4143, 0.9758, 0.6099], ["O", "2i", 0.4399, 0.5181, 0.7573], ["O", "2i", 0.4485, 0.6175, 0.144], ["N", "2i", 0.0719, 0.6836, 0.5426], ["N", "2i", 0.116, 0.6698, 0.8692], ["N", "2i", 0.2673, 0.04, 0.6734], ["N", "2i", 0.4607, 0.0493, 0.9823]], "relaxed_in": "r²SCAN+rVV10", "starting_structure": "a measured one from the Crystallography Open Database"}, "values": {"sites": {"C1": {"Vzz_1e21_V_per_m2": 3.31, "asymmetry": 0.82}, "C2": {"Vzz_1e21_V_per_m2": 3.26, "asymmetry": 0.79}, "C3": {"Vzz_1e21_V_per_m2": -2.9, "asymmetry": 0.58}, "C4": {"Vzz_1e21_V_per_m2": 3.96, "asymmetry": 0.25}, "C5": {"Vzz_1e21_V_per_m2": -2.85, "asymmetry": 0.68}, "C6": {"Vzz_1e21_V_per_m2": 3.67, "asymmetry": 0.26}, "C7": {"Vzz_1e21_V_per_m2": 3.34, "asymmetry": 0.1}, "C8": {"Vzz_1e21_V_per_m2": 3.17, "asymmetry": 0.19}, "C9": {"Vzz_1e21_V_per_m2": 4.18, "asymmetry": 0.26}, "C10": {"Vzz_1e21_V_per_m2": 2.58, "asymmetry": 0.17}, "C11": {"Vzz_1e21_V_per_m2": -2.93, "asymmetry": 0.85}, "C12": {"Vzz_1e21_V_per_m2": 3.41, "asymmetry": 0.51}, "H1": {"Vzz_1e21_V_per_m2": 2.73, "asymmetry": 0.08, "isotope": "2H", "quadrupole_coupling_size_MHz": 0.189, "highest_NQR_line_MHz": 0.146}, "H2": {"Vzz_1e21_V_per_m2": 2.84, "asymmetry": 0.01, "isotope": "2H", "quadrupole_coupling_size_MHz": 0.196, "highest_NQR_line_MHz": 0.147}, "H3": {"Vzz_1e21_V_per_m2": 2.75, "asymmetry": 0.07, "isotope": "2H", "quadrupole_coupling_size_MHz": 0.19, "highest_NQR_line_MHz": 0.145}, "H4": {"Vzz_1e21_V_per_m2": 2.82, "asymmetry": 0.05, "isotope": "2H", "quadrupole_coupling_size_MHz": 0.195, "highest_NQR_line_MHz": 0.148}, "H5": {"Vzz_1e21_V_per_m2": 2.79, "asymmetry": 0.01, "isotope": "2H", "quadrupole_coupling_size_MHz": 0.193, "highest_NQR_line_MHz": 0.145}, "H6": {"Vzz_1e21_V_per_m2": 2.83, "asymmetry": 0.04, "isotope": "2H", "quadrupole_coupling_size_MHz": 0.196, "highest_NQR_line_MHz": 0.149}, "H7": {"Vzz_1e21_V_per_m2": 0.6, "asymmetry": 0.49, "isotope": "2H", "quadrupole_coupling_size_MHz": 0.041, "highest_NQR_line_MHz": 0.036}, "H8": {"Vzz_1e21_V_per_m2": 2.76, "asymmetry": 0.01, "isotope": "2H", "quadrupole_coupling_size_MHz": 0.191, "highest_NQR_line_MHz": 0.144}, "O1": {"Vzz_1e21_V_per_m2": -22.3, "asymmetry": 0.63, "isotope": "17O", "quadrupole_coupling_size_MHz": 13.8, "highest_NQR_line_MHz": 3.88}, "O2": {"Vzz_1e21_V_per_m2": -22.5, "asymmetry": 0.62, "isotope": "17O", "quadrupole_coupling_size_MHz": 13.9, "highest_NQR_line_MHz": 3.93}, "O3": {"Vzz_1e21_V_per_m2": -22.7, "asymmetry": 0.58, "isotope": "17O", "quadrupole_coupling_size_MHz": 14.0, "highest_NQR_line_MHz": 3.97}, "O4": {"Vzz_1e21_V_per_m2": -22.3, "asymmetry": 0.67, "isotope": "17O", "quadrupole_coupling_size_MHz": 13.8, "highest_NQR_line_MHz": 3.86}, "O5": {"Vzz_1e21_V_per_m2": 11.3, "asymmetry": 0.31, "isotope": "17O", "quadrupole_coupling_size_MHz": 7.0, "highest_NQR_line_MHz": 2.06}, "O6": {"Vzz_1e21_V_per_m2": -14.6, "asymmetry": 0.11, "isotope": "17O", "quadrupole_coupling_size_MHz": 9.04, "highest_NQR_line_MHz": 2.7}, "N1": {"Vzz_1e21_V_per_m2": -2.18, "asymmetry": 0.09, "Vzz_axis": "at 62° to its shortest bond (to O)", "isotope": "14N", "quadrupole_coupling_size_MHz": 1.08, "highest_NQR_line_MHz": 0.83}, "N2": {"Vzz_1e21_V_per_m2": -7.15, "asymmetry": 0.17, "Vzz_axis": "towards a neighbouring H", "isotope": "14N", "quadrupole_coupling_size_MHz": 3.53, "highest_NQR_line_MHz": 2.8}, "N3": {"Vzz_1e21_V_per_m2": -2.21, "asymmetry": 0.05, "Vzz_axis": "at 61° to its shortest bond (to O)", "isotope": "14N", "quadrupole_coupling_size_MHz": 1.09, "highest_NQR_line_MHz": 0.83}, "N4": {"Vzz_1e21_V_per_m2": -11.2, "asymmetry": 0.43, "Vzz_axis": "at 57° to its shortest bond (to N)", "isotope": "14N", "quadrupole_coupling_size_MHz": 5.52, "highest_NQR_line_MHz": 4.73}}}, "ground_state": {"method": "r²SCAN+rVV10", "program": "dft", "energy_above_hull_meV_per_atom": 454, "magnetic_order": "none"}, "notes_on_the_results": {"notes": ["By Löwdin's projections, N2's p orbital along the axis of Vzz holds 1.50 electrons, and the two across it 1.19 each on average; N3's p orbital along the axis of Vzz holds 1.13 electrons, and the two across it 1.06 each on average; N4's p orbital along the axis of Vzz holds 1.55 electrons, and the two across it 1.04 each on average. These counts move charge from anions to cations, so they compare only between sites with like neighbours, and to about 0.03 electron. In our tests such counts followed large changes of a gradient, but not always those of about 10%.", "Where the asymmetry is near 1, Vzz's sign and axis say little.", "The remaining notes are on the crystal's structure and ground state.", "Its volume ends 8% smaller than in the measured structure from which it began. The calculation leaves out thermal and zero-point expansion.", "In our tests on crystals of molecules, so narrow a gap in r²SCAN+rVV10 was typically 25 to 40% narrower than HSE06's, which may itself be too narrow."]}, "run_times": {"this_property": ["r²SCAN+rVV10 single point with electric field gradients (60 atoms, 96 k-points): 56 s on 16 vCPUs (Intel Xeon).", "r²SCAN+rVV10 single point (60 atoms, 96 k-points): 61 s on 16 vCPUs (AMD EPYC).", "Together these used 31 vCPU-minutes."]}}